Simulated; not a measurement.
{"formula": "NdPS", "space_group": "Pnma", "property": "band gap", "method": {"name": "HSE06, without phonons or spin–orbit coupling", "program": "our DFT code", "known_error": "In our tests on six semiconductors with 4f electrons in the core, HSE06's gap was narrower than the measured one, mostly an edge of absorption, by 0.35 eV on average and by up to 0.6."}, "notes": ["HSE06's band edges were sought on its k-mesh, at points where the ground state's bands lie at or near their edges, and where its own levels pointed to a narrower gap. So a place that symmetry doesn't fix is usually taken from those bands, and is only rough.", "Real 4f levels can lie within the gap, and absorb light below it.", "Coordinates of k are in the reciprocal axes of the conventional cell.", "The remaining notes are on the crystal's structure and ground state.", "Nd is calculated as trivalent, with its 4f electrons held in the core, so their moment and levels are left out. Its PAW file is pslibrary's, regenerated with an added f projector that was set by agreement with VASP."], "caution": "The crystal's structure or ground state is in some doubt; see the notes after the results.", "values": {"band_gap_eV": 0.76, "gap_type": "indirect", "valence_top_at": "near k = (0.4, 0, 0)", "conduction_bottom_at": "Γ", "least_direct_gap_eV": 1.21, "least_direct_gap_at": "near k = (0.48, 0, 0.08)"}, "structure": {"cell": {"a": 5.586, "b": 5.517, "c": 17.196}, "sites": [["Nd", "4c", 0.0164, 0.25, 0.148], ["Nd", "4c", 0.483, 0.25, 0.8626], ["P", "8d", 0.1949, 0.5451, 0.9972], ["S", "4c", 0.0124, 0.25, 0.3175], ["S", "4c", 0.4844, 0.25, 0.6894]], "relaxed_in": "r²SCAN", "starting_structure": "a calculated one from the Materials Project"}, "ground_state": {"method": "r²SCAN", "program": "our DFT code", "energy_above_hull_meV_per_atom": 0, "band_gap_eV": 0.49, "magnetic_order_without_4f_moments": "none"}, "notes_on_the_results": {"notes": ["The remaining notes are on the crystal's structure and ground state.", "Learned potentials relaxed some other structures of this formula and put them higher, and DFT didn't calculate them, so one may still be lower."]}, "run_times": {"this_property": ["Our DFT code, HSE06 single point with band energies (24 atoms, 36 k-points, bands at 7 k-points): 9.4 min on 32 vCPUs (Intel Xeon)."]}}